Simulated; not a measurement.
{"title": "The residual resistivity of ZrN (rock salt) with Al on sites of Zr, 12.0 for each 100 of all its sites, which is 24% of its Zr sites", "composition, at.%": {"Zr": 38.0, "N": 50.0, "Al": 12.0}, "the perfect crystal": "ZrN (rock salt), Fm-3m (225)", "series": ["The residual resistivity of ZrN (rock salt) with Al on sites of Zr", "The residual resistivity of ZrN (rock salt) with defects, about 12 for each 100 of all the crystal's sites", "The residual resistivity of nitrides with Al on sites of the other element, about 12 for each 100 of all the crystal's sites"], "method": "The Kubo–Greenwood formula, summed by our own script on the levels and velocities of plane-wave PAW DFT in VASP 6.6.1, in r²SCAN, PBEsol and LDA, all on structures that PBEsol relaxed at 520 eV on 2×2×2 k-points. Each method has one self-consistent run on each cell, on 8 other inequivalent k-points, at 400 eV, with a Gaussian smearing of 0.1 eV and the PBE PAW datasets N, Al and Zr_sv. The runs have no spin, and no moments were tried. A periodic cell conducts perfectly by itself, so each one's conductivity, as a mean over directions, was summed with an added scattering rate η of 0.1 to 0.5 eV (a Lorentzian's half width), and fitted to 1/(ρ + aη) + cη. The result is the cells' mean ρ, and the extrapolation is our own. The atoms are at rest, so it leaves out phonons, as well as grain boundaries, surfaces, spin–orbit coupling and localisation beyond the cell.", "structures found by": "Three supercells of different shapes each had 104 Zr and 104 N sites. In each, 25 random Zr atoms were replaced by Al. Each cell was shaken and relaxed on the learned potential PET-MAD, and PBEsol then relaxed its atoms and its cell. The disorder is frozen in, and wasn't annealed. We didn't calculate whether the crystal would hold so much, or would hold it in this form, so a real film may instead have other defects, clusters or a second phase.", "our tests": "We compared about 680 of our results with about 3 defects for each 100 sites, in PBEsol, with the dilute limit by another method and program, which they needn't match exactly. In hosts with ample carriers, about 530 defects with no spin gave a median of 0.99 times that limit, with four fifths between 0.78 and 1.22 times, and all between 0.3 and 2.5. Another 70 weak scatterers, whose limit is under 5 µΩ·cm, gave 0.8 to 2.3 times, and 34 that were run with spin 0.2 to 1.9. In semimetals and other hosts with few carriers, 46 gave 0.1 to 3.3 times. That leaves out the cases that we call unresolved and ten whose guests lay in another place, and no larger amount was compared. The functionals share these errors, so their spread is no bound on them.", "lab check": "This method narrowly passed its lab check on crystals. r²SCAN (or PBEsol, for three with moments) was off by a factor of 1.32 on average, where our limit for passing is 1.35, against the measured residual resistivities of 21 crystals with 2 to 26% of vacancies or solutes. It gave 0.6 to 1.3 times the measured value, but 3.5 times for one nitride whose perfect crystal is unstable. It put in the right order all ten pairs that differ only in amount, and whose measured values differ by over 20%. None had interstitials or exchanged atoms, and none was of NiAl, TiN, Ru, Mo, Rh or Ir.", "results": {"r²SCAN": {"the residual resistivity, in µΩ·cm": 77.1, "the same from each cell alone, µΩ·cm": [70.5, 78.3, 82.7], "the same from η of 0.2 to 0.6 eV, µΩ·cm": 81.6, "the same for the perfect crystal, which should give zero, µΩ·cm": 0.1, "states at the Fermi level, per eV and atom": 0.24, "the perfect crystal's states there": 0.31}, "PBEsol": {"the residual resistivity, in µΩ·cm": 72.3, "the same from each cell alone, µΩ·cm": [65.1, 74.4, 77.4], "the same from η of 0.2 to 0.6 eV, µΩ·cm": 76.3, "the same for the perfect crystal, which should give zero, µΩ·cm": 0.1, "states at the Fermi level, per eV and atom": 0.25, "the perfect crystal's states there": 0.32}, "LDA": {"the residual resistivity, in µΩ·cm": 72.5, "the same from each cell alone, µΩ·cm": [65.4, 74.2, 77.7], "the same from η of 0.2 to 0.6 eV, µΩ·cm": 76.4, "the same for the perfect crystal, which should give zero, µΩ·cm": 0.1, "states at the Fermi level, per eV and atom": 0.25, "the perfect crystal's states there": 0.32}}, "the methods' range, as % of their mean": 6, "the resistivity over the number of defects for each 100 of all the sites, µΩ·cm": {"r²SCAN": 6.4, "PBEsol": 6.0, "LDA": 6.0}, "the relaxed cells, in PBEsol": {"density, g/cm³": 6.7, "the perfect crystal's density, g/cm³": 7.4, "swelling over the perfect crystal with as many sites, % by volume (unsure by 0.5 points or more)": -5.8, "the largest principal strain of any cell against the perfect crystal, at equal volumes, % (unsure by up to 2 points)": 0.3, "rms move of the atoms from their sites, Å": 0.11, "shortest and typical distance from an atom of the first element to the nearest of the second, Å": {"Al–Al": [2.95, 3.04], "Al–Zr": [3.04, 3.1], "Al–N": [1.99, 2.06], "Zr–Zr": [3.09, 3.13], "Zr–N": [2.19, 2.22], "N–N": [2.78, 2.94]}}, "the first cell": {"vectors, Å": [[6.717, -8.946, 6.69], [-11.15, -6.683, -0.009], [4.471, -6.716, -11.152]], "atoms, Å": [["N", -2.34, -17.91, -4.55], ["N", -2.23, -8.92, -8.91], ["N", 6.72, -15.51, -2.36], ["N", 8.81, -13.41, -2.35], ["N", 0.03, -17.88, -2.23], ["N", 2.14, -11.04, -6.66], ["N", 4.32, -8.98, -6.7], ["N", -4.44, -13.26, -6.71], ["N", -0.15, -15.66, -4.45], ["N", 2.42, -13.41, -4.29], ["N", 4.65, -11.34, -4.46], ["N", -4.3, -15.81, -4.49], ["N", 2.29, -15.52, -2.09], ["N", 4.46, -13.42, -2.2], ["N", 6.71, -11.33, -2.36], ["N", -2.2, -15.66, -2.4], ["N", -4.44, -8.98, -6.69], ["N", 4.37, -15.51, 0.09], ["N", 6.59, -13.45, -0.19], ["N", -2.19, -17.89, -0.02], ["N", -2.21, -11.16, -6.59], ["N", 0.11, -9.06, -6.7], ["N", 2.21, -6.84, -6.57], ["N", -6.54, -11.16, -6.67], ["N", -2.2, -13.43, -4.5], ["N", -0.13, -11.17, -4.61], ["N", 2.24, -8.82, -4.58], ["N", 4.35, -6.72, -4.46], ["N", -4.29, -11.17, -4.62], ["N", 0.17, -13.41, -2.14], ["N", 2.26, -11.32, -2.23], ["N", 4.5, -8.98, -2.24], ["N", -4.43, -13.41, -2.26], ["N", 0.2, -15.5, 0.02], ["N", 2.25, -13.47, -0.1], ["N", 4.48, -11.36, 0.01], ["N", -4.42, -15.65, -0.02], ["N", -4.34, -6.68, -4.61], ["N", 4.49, -13.52, 2.08], ["N", 6.73, -11.2, 2.4], ["N", -2.18, -15.65, 2.24], ["N", -2.22, -8.82, -4.5], ["N", -0.03, -6.71, -4.51], ["N", 2.24, -4.65, -4.47], ["N", -6.67, -8.93, -4.29], ["N", -2.21, -11.17, -2.47], ["N", 0.01, -8.93, -2.25], ["N", 2.24, -6.72, -2.39], ["N", -6.7, -11.04, -2.11], ["N", -2.0, -13.43, -0.02], ["N", 0.03, -11.34, -0.02], ["N", 2.23, -8.95, -0.01], ["N", 4.48, -6.56, 0.01], ["N", -4.63, -11.14, -0.01], ["N", 0.04, -13.41, 2.27], ["N", 2.25, -11.17, 2.39], ["N", 4.49, -8.94, 2.25], ["N", -4.44, -13.39, 2.24], ["N", -6.68, -6.7, -2.12], ["N", 2.13, -13.27, 4.46], ["N", 4.42, -11.16, 4.47], ["N", 6.72, -9.11, 4.47], ["N", -4.61, -8.92, -2.25], ["N", -2.24, -6.67, -2.42], ["N", 0.01, -4.3, -2.25], ["N", -8.89, -8.94, -2.14], ["N", -2.25, -8.91, -0.01], ["N", 0.01, -6.69, -0.02], ["N", 2.37, -4.38, 0.08], ["N", -6.79, -8.93, -0.12], ["N", -2.22, -11.17, 2.22], ["N", 0.01, -8.95, 2.24], ["N", 2.25, -6.56, 2.25], ["N", -6.8, -11.15, 2.21], ["N", -2.03, -13.4, 4.46], ["N", 0.12, -11.29, 4.47], ["N", 2.25, -9.04, 4.59], ["N", 4.46, -6.58, 4.62], ["N", -0.15, -17.88, -6.69], ["N", -6.71, -4.57, -0.12], ["N", 6.73, -17.73, -4.56], ["N", 8.82, -15.5, -4.46], ["N", -0.16, -20.11, -4.45], ["N", -4.61, -6.67, -0.01], ["N", -2.21, -4.43, 0.0], ["N", 0.15, -2.23, -0.16], ["N", -8.79, -6.83, -0.01], ["N", -4.5, -8.93, 2.21], ["N", -2.22, -6.67, 2.23], ["N", 0.17, -4.46, 2.22], ["N", -4.44, -15.77, -9.08], ["N", 2.25, -15.65, -6.68], ["N", 4.5, -13.41, -6.52], ["N", 6.82, -11.2, -6.69], ["N", -2.22, -15.79, -6.56], ["N", 2.25, -17.88, -4.45], ["N", 4.62, -15.5, -4.43], ["N", 6.7, -13.42, -4.37], ["N", -2.23, -13.4, -9.1], ["N", 0.01, -11.16, -8.79], ["N", 2.23, -8.92, -8.78], ["N", 4.47, -6.72, -8.93], ["N", -4.44, -11.17, -8.76], ["N", 0.01, -13.24, -6.69], ["Al", 6.72, -15.59, -4.45], ["Al", 8.87, -13.42, -4.44], ["Al", -2.29, -17.89, -6.57], ["Al", 4.54, -13.41, -4.4], ["Al", 6.75, -11.24, -4.42], ["Al", 6.73, -13.43, -2.32], ["Al", 0.03, -11.14, -6.66], ["Al", 2.21, -8.96, -6.66], ["Al", -2.25, -15.76, -4.5], ["Al", 2.3, -13.44, -2.19], ["Al", 2.29, -15.46, -0.01], ["Al", 4.51, -13.45, -0.04], ["Al", -4.42, -11.18, -6.67], ["Al", -2.21, -11.24, -4.56], ["Al", 2.29, -6.76, -4.51], ["Al", 0.09, -13.43, -0.11], ["Al", -2.29, -6.63, -4.55], ["Al", 0.05, -13.35, 4.52], ["Al", 2.2, -11.14, 4.51], ["Al", -6.71, -8.96, -2.16], ["Al", 0.13, -2.23, -2.2], ["Al", -6.73, -11.11, -0.05], ["Al", 2.31, -4.42, 2.14], ["Al", -8.84, -8.94, -0.05], ["Al", -6.72, -6.68, -0.06], ["Zr", 6.71, -13.4, -6.68], ["Zr", 2.24, -20.13, -4.47], ["Zr", 4.49, -17.87, -4.43], ["Zr", -0.01, -13.4, -8.91], ["Zr", 2.23, -11.13, -8.91], ["Zr", 4.49, -8.95, -8.92], ["Zr", 0.0, -15.63, -6.67], ["Zr", 2.26, -13.39, -6.66], ["Zr", 4.52, -11.19, -6.69], ["Zr", 0.03, -17.89, -4.46], ["Zr", 2.26, -15.62, -4.45], ["Zr", 0.04, -20.12, -2.23], ["Zr", 2.27, -17.88, -2.21], ["Zr", 4.5, -15.65, -2.24], ["Zr", -4.44, -13.43, -8.93], ["Zr", -2.22, -11.16, -8.93], ["Zr", 0.0, -8.91, -8.91], ["Zr", 2.23, -6.71, -8.94], ["Zr", -4.45, -15.64, -6.71], ["Zr", -2.23, -13.44, -6.71], ["Zr", 4.47, -6.74, -6.69], ["Zr", 0.05, -13.41, -4.48], ["Zr", 2.26, -11.19, -4.45], ["Zr", 4.5, -8.98, -4.49], ["Zr", -2.21, -17.89, -2.22], ["Zr", 0.05, -15.64, -2.24], ["Zr", 4.48, -11.22, -2.23], ["Zr", 0.04, -17.88, 0.0], ["Zr", 6.73, -11.23, -0.02], ["Zr", -2.21, -8.91, -6.71], ["Zr", 0.0, -6.7, -6.72], ["Zr", 2.22, -4.49, -6.68], ["Zr", -4.43, -13.44, -4.5], ["Zr", 0.0, -8.93, -4.48], ["Zr", -4.42, -15.64, -2.26], ["Zr", -2.21, -13.4, -2.27], ["Zr", 0.03, -11.18, -2.27], ["Zr", 2.26, -8.95, -2.26], ["Zr", 4.49, -6.73, -2.24], ["Zr", -2.17, -15.65, 0.0], ["Zr", 2.26, -11.19, -0.01], ["Zr", 4.48, -8.96, 0.0], ["Zr", -2.17, -17.9, 2.2], ["Zr", 0.05, -15.64, 2.24], ["Zr", 2.26, -13.4, 2.25], ["Zr", 4.48, -11.17, 2.25], ["Zr", -6.68, -11.17, -4.47], ["Zr", -4.43, -8.9, -4.47], ["Zr", 0.01, -4.49, -4.49], ["Zr", -4.44, -11.17, -2.26], ["Zr", -2.24, -8.92, -2.27], ["Zr", -0.01, -6.7, -2.29], ["Zr", 2.24, -4.49, -2.27], ["Zr", -4.43, -13.39, -0.02], ["Zr", -2.22, -11.18, -0.03], ["Zr", 0.0, -8.93, -0.02], ["Zr", 2.26, -6.72, 0.02], ["Zr", -4.42, -15.64, 2.23], ["Zr", -2.18, -13.4, 2.22], ["Zr", 0.03, -11.19, 2.22], ["Zr", 2.26, -8.95, 2.24], ["Zr", 4.47, -6.69, 2.25], ["Zr", -2.19, -15.62, 4.47], ["Zr", 4.48, -8.94, 4.49], ["Zr", -4.47, -6.68, -2.25], ["Zr", -2.22, -4.42, -2.22], ["Zr", -4.49, -8.91, -0.04], ["Zr", -2.24, -6.66, -0.01], ["Zr", 0.0, -4.44, -0.01], ["Zr", -4.48, -11.16, 2.23], ["Zr", -2.25, -8.93, 2.24], ["Zr", 0.03, -6.69, 2.25], ["Zr", -4.45, -13.4, 4.49], ["Zr", -2.23, -11.18, 4.47], ["Zr", 0.01, -8.91, 4.5], ["Zr", -4.45, -4.44, -0.02], ["Zr", -2.23, -2.21, 0.0], ["Zr", 4.47, -6.72, -11.15], ["Zr", -6.71, -8.92, 2.25]]}, "run_times": ["relaxations with the learned potential PET-MAD, and not DFT, 4 runs (208 atoms): 28 to 51 s each on 4 vCPUs (AMD EPYC).", "PBEsol relaxation, in VASP, 4 runs (208 atoms): 1,912 to 5,463 s each on 32 vCPUs (AMD EPYC).", "r²SCAN single point with optical matrix elements, in VASP, 6 runs (208 atoms): 1,809 to 3,166 s each on 32 vCPUs (AMD EPYC, Intel Xeon).", "PBEsol single point with optical matrix elements, in VASP, 6 runs (208 atoms): 962 to 2,250 s each on 32 vCPUs (AMD EPYC, Intel Xeon).", "LDA single point with optical matrix elements, in VASP, 6 runs (208 atoms): 1,439 to 2,506 s each on 32 vCPUs (AMD EPYC, Intel Xeon)."]}